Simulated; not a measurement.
{"formula": "GaSn2Sb", "space_group": "I-42d", "property": "Bader charges", "method": {"name": "r²SCAN+rVV10, with Bader's analysis of the density", "program": "our DFT code", "known_error": "In our tests on over 100 crystals, our DFT code's and VASP's mean charges of an element differed by 0.01 e in the median, and by about 0.3 e at most, in perchlorates, where our DFT code's match a calculation with all the electrons."}, "notes": ["A Bader charge is not an oxidation state: in a salt it's usually smaller, and in an alloy it also counts how the atoms share the space.", "Our own script averages the atoms' charges, and gives any maximum of the density on a bond between two like atoms of a non-metal or metalloid to those atoms.", "Electrons between the atoms, as in an electride, count as an atom's unless the density has a maximum there.", "The values leave out spin–orbit coupling."], "caution": "The crystal's structure or ground state is in some doubt; see the notes after the results.", "values": {"mean_charges_e": {"Ga": 0.02, "Sn": 0.18, "Sb": -0.38}, "mean_basin_volumes_Å3": {"Ga": 24.2, "Sn": 32.2, "Sb": 38.8}}, "structure": {"cell": {"a": 6.331, "c": 12.716}, "sites": [["Ga", "4a", 0, 0, 0], ["Sn", "8d", 0.2192, 0.25, 0.125], ["Sb", "4b", 0, 0, 0.5]], "relaxed_in": "r²SCAN+rVV10", "starting_structure": "a calculated one from the Alexandria database"}, "ground_state": {"method": "r²SCAN+rVV10", "program": "our DFT code", "energy_above_hull_meV_per_atom": 82, "magnetic_order": "none"}, "notes_on_the_results": {"notes": ["The remaining notes are on the crystal's structure and ground state.", "The ground state's bands, in r²SCAN+rVV10, touch or overlap only slightly, and that functional can close a real gap."]}, "run_times": {"this_property": ["Our DFT code, r²SCAN+rVV10 single point with Bader charges (8 atoms, 392 k-points): 44 s on 4 vCPUs (AMD EPYC)."]}}